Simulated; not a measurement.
{"formula": "TmNiGe", "space_group": "Pnma", "property": "surface energy and work function", "of": {"face": "(1 0 1)", "termination": "Tm2NiGe, with NiGe at 0.87 Å beneath it as cut"}, "method": {"name": "r²SCAN on a slab", "program": "our DFT code", "known_error": "In our r²SCAN tests, work functions were 0.2 eV too low on average and up to 0.7 (37 faces of 16 crystals), and five elements' mean surface energies within 21% of measurement; compounds' are untested."}, "notes": ["The slab has no spin, so any moment that Ni would take up at the face is left out.", "The surface stress is rough: in our test on one face of a metal, it went from 0.8 to 1.9 N/m with the mesh and the thickness.", "The cut breaks 14.6 Tm–Ge (2.99 to 3.00 Å), 14.6 Tm–Ni (2.91 to 3.12 Å), 14.6 Tm–Tm (3.44 to 3.64 Å) and 4.9 Ni–Ge (2.48 Å) bonds per nm², for the two new faces together.", "The slab is bare and stoichiometric. A learned potential (PET-OMat) chose its cut and starting positions, from which r²SCAN relaxed it. A reconstruction may have been missed, and no other thickness was tried.", "The remaining notes are on the crystal's structure and ground state.", "Tm is calculated as trivalent, with its 4f electrons held in the core, so their moment and levels are left out. Its PAW file is pslibrary's, regenerated with an added f projector that was set by agreement with VASP."], "caution": "The crystal's structure or ground state is in some doubt; see the notes after the results.", "values": {"surface_energy_J_per_m2": 1.3, "work_function_eV": 3.18, "tensile_surface_stress_averaged_over_directions_N_per_m": 1.0, "outer_atoms_move_out_from_slab_middle_A": {"Ni": -0.47, "Tm": -0.06, "Ge": -0.08}}, "structure": {"cell": {"a": 6.778, "b": 4.164, "c": 7.177}, "sites": [["Tm", "4c", 0.0075, 0.25, 0.2076], ["Ni", "4c", 0.3085, 0.25, 0.9193], ["Ge", "4c", 0.1991, 0.25, 0.5896]], "relaxed_in": "r²SCAN", "starting_structure": "a calculated one from the Materials Project", "slab": {"atoms": 36, "thickness_A": 14.8, "surface_cell": {"a": 4.16, "b": 9.87, "gamma": 90.0}}}, "ground_state": {"method": "r²SCAN", "program": "our DFT code", "energy_above_hull_meV_per_atom": 0, "magnetic_order_without_4f_moments": "none"}, "notes_on_the_results": {"notes": ["The remaining notes are on the crystal's structure and ground state.", "Learned potentials relaxed some other structures of this formula and put them higher, and DFT didn't calculate them, so one may still be lower."]}, "run_times": {"this_property": ["The learned potential PET-OMat, first guess at the structure, which DFT may not use (12 atoms): 9 s on 4 vCPUs (AMD EPYC).", "The learned potential PET-OMat, screening and relaxations of candidate slabs, 3 runs (at most 112 atoms): from 44 s (1 face) to 2.5 min (14 faces) on 16 vCPUs, summing to 4.1 min.", "Our DFT code, r²SCAN relaxation in a fixed cell (36 atoms, 36 k-points, cell with vacuum, 5 steps): 5 s on one H100 GPU.", "Our DFT code, r²SCAN relaxation in a fixed cell, 2 runs (24 atoms, 54 k-points, cell with vacuum, 5 steps): 56 to 66 s each on 16 vCPUs (Intel Xeon).", "Our DFT code, r²SCAN single point, 2 runs: 1.8 min (12 atoms, 1,092 k-points) and 3.4 min (36 atoms, 78 k-points, cell with vacuum) on 4 vCPUs (AMD EPYC).", "Our DFT code, r²SCAN single point, 4 runs: from 26 s (12 atoms, 1,040 k-points) to 68 s (24 atoms, 104 k-points, cell with vacuum) on 16 vCPUs (Intel Xeon), summing to 2.8 min.", "Together these used 2.7 vCPU-hours and 5 s of an H100.", "These runs were for 3 cuts of its faces together."]}}